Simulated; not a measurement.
{"material": "amorphous Si₆₉H₂₃N₈ at 2.060 g/cm³", "family": "covalent amorphous films", "design": {"base": "Si", "second": "H", "second_percent": 23, "third": "N", "third_percent": 8, "fourth": null, "fourth_percent": 0, "packing": 90}, "nominal_atomic_percent": {"H": 23.0, "N": 8.0, "Si": 69.0}, "method": "One cell of this glass, which learned potentials quenched from the melt and DFT then relaxed. One cell's values scatter about the glass's. Springs hindered gas molecules from forming while it was hot, and where there is Si they also hinder any O from bonding to C or H. The density is an input. So fast a quench leaves far more dangling bonds than a real film has, and the composition may really crystallise or unmix. VASP then calculated the cells in r²SCAN+rVV10 at one k-point, without spin. A cell counts as relaxed if no force is over 0.15 eV/Å. A learned potential proposes how the ions follow a strain or a field, and directions in which it slides are pinned. That can leave one cell's modulus a fifth too high. The moduli are Voigt's averages, an upper bound. Neighbours are counted within 0.4 Å of the sum of their covalent radii but not across four-membered rings, and their means are over the atoms other than hydrogen. The mean bond length averages each kind of bond's median, and leaves out bonds to hydrogen. The formation energy is from the elements' crystals and molecules, whose runs had their own cutoff and k-meshes, with no correction. The electrons' responses are plain r²SCAN's. The spectrum is of independent electrons on a finer mesh, with the empty bands raised by HSE06's shift. The index is at 633 nm, from ε∞ in a finite field, with that spectrum's dispersion. A defect's absorption can pull a cell's index below √ε∞.", "check_against_measurements": {"summary": "Against measurements on deposited films, at their measured densities, this method's mean error, and its root-mean-square error in a change, were: Young's modulus 15% high and 31% (9 cases, and 4 with no value); index 31% high and 76% (10 cases, and 7 with no value); dielectric constant κ 4% low and 23% (13 cases, and 1 with no value). Over amorphous materials of all sorts, they were 1% high and 2% for 50 bond lengths, and 1% high and 13% for 53 coordination numbers. The index did no better than predicting no change. No formation energy or thermal conductivity was compared.", "properties": {"Young's modulus": {"bar": "missed, with an error in a change of 31%, against a bar of 22% and 143% for predicting no change", "least_change_taken_as_resolved": "37%"}, "dielectric constant κ": {"bar": "missed, with an error in a change of 23%, against a bar of 15% and 40% for predicting no change", "least_change_taken_as_resolved": "27%"}, "mean bond length": {"bar": "missed, with an error in a change of 2.7% among films, against a bar of 2% and 22% for predicting no change", "least_change_taken_as_resolved": "4%"}, "mean coordination number": {"bar": "missed, with an error in a change of 13% (15% among films), against a bar of 10% and 69% for predicting no change", "least_change_taken_as_resolved": "17%"}}, "failed": {"refractive index": "an error in a change of 76%, against a bar of 3.5% and 18% for predicting no change"}}, "atoms_in_the_cell": {"H": 27, "N": 9, "Si": 81}, "density_g_per_cm3": 2.06, "youngs_modulus_gpa": 79.77, "mean_coordination": 3.9, "mean_bond_length_angstrom": 2.277, "formation_energy_ev_per_atom": 0.099, "pressure_gpa": -0.752, "bulk_modulus_gpa": 51.255, "shear_modulus_gpa": 32.149, "failures": [], "structure_from_the_learned_potential": {"cubic_cell_side_angstrom": 12.509, "positions_angstrom": {"H": [[4.401, 6.956, 12.319], [5.696, 5.123, 12.097], [5.583, 6.32, 8.723], [7.204, 5.251, 10.459], [5.046, 4.016, 10.029], [3.093, 1.269, 9.293], [8.35, 2.579, 0.506], [12.418, 6.641, 0.057], [11.641, 5.071, 11.485], [7.329, 1.174, 4.643], [1.638, 0.842, 4.759], [1.57, 3.321, 7.305], [4.648, 1.866, 2.675], [10.067, 8.492, 2.829], [11.538, 4.065, 7.286], [2.809, 0.228, 6.521], [2.305, 8.024, 12.17], [0.041, 9.057, 0.102], [4.256, 6.732, 2.09], [2.653, 3.769, 5.164], [1.275, 3.567, 3.047], [4.019, 2.369, 7.005], [5.652, 3.884, 2.24], [2.384, 3.107, 10.227], [3.731, 3.762, 12.028], [3.186, 4.723, 1.899], [2.93, 4.85, 9.342]], "N": [[7.664, 10.357, 7.189], [10.206, 7.988, 12.39], [6.039, 2.498, 11.879], [6.578, 3.706, 1.872], [0.111, 3.113, 5.175], [12.427, 8.019, 10.324], [6.795, 0.877, 1.658], [7.799, 0.443, 8.072], [1.21, 5.649, 6.135]], "Si": [[1.069, 0.202, 3.539], [8.692, 3.392, 7.791], [1.461, 8.819, 6.097], [12.287, 12.147, 0.602], [0.052, 12.138, 8.111], [1.485, 1.059, 1.428], [4.101, 0.426, 10.0], [5.868, 4.709, 5.891], [0.989, 2.915, 10.68], [6.045, 0.575, 5.114], [0.869, 3.184, 0.507], [11.304, 2.984, 6.288], [12.362, 3.495, 3.496], [10.996, 0.824, 7.034], [7.571, 5.345, 7.278], [11.432, 11.775, 3.864], [1.007, 6.757, 2.885], [9.591, 9.599, 0.256], [5.384, 0.564, 2.682], [5.247, 10.168, 11.365], [4.508, 6.717, 5.88], [8.87, 7.807, 3.425], [3.325, 11.591, 11.76], [11.306, 10.468, 1.827], [7.963, 12.308, 0.902], [10.459, 7.107, 6.871], [10.282, 1.472, 10.579], [6.924, 2.403, 0.846], [5.437, 2.412, 6.547], [0.53, 6.668, 9.359], [12.193, 9.759, 4.913], [9.997, 4.864, 1.496], [7.714, 10.151, 1.733], [5.111, 3.908, 11.506], [0.084, 0.834, 10.102], [9.409, 0.258, 8.715], [11.434, 5.629, 3.259], [8.634, 5.658, 10.413], [1.483, 10.28, 7.954], [5.484, 9.706, 1.108], [8.056, 4.548, 4.771], [2.977, 6.702, 11.997], [9.925, 3.74, 9.75], [1.421, 3.936, 5.966], [4.472, 7.247, 8.323], [2.162, 6.728, 5.105], [0.186, 9.687, 9.835], [5.415, 9.234, 9.219], [7.52, 9.56, 4.076], [3.263, 11.351, 6.826], [9.17, 2.595, 5.542], [6.971, 1.973, 8.39], [9.779, 6.204, 4.842], [7.692, 9.287, 8.613], [7.503, 6.901, 1.757], [11.898, 7.891, 11.985], [8.724, 10.535, 5.808], [6.77, 11.853, 7.213], [6.155, 1.368, 10.541], [2.793, 6.289, 9.688], [5.338, 7.736, 2.295], [10.779, 10.596, 8.728], [5.341, 8.534, 4.517], [0.957, 11.432, 11.26], [8.66, 7.059, 8.422], [11.211, 2.819, 1.442], [3.422, 9.91, 4.978], [0.483, 9.088, 2.761], [7.113, 11.813, 11.235], [4.871, 11.37, 8.419], [2.257, 10.706, 3.083], [10.585, 9.402, 6.579], [0.289, 6.841, 7.051], [2.005, 5.282, 1.177], [9.168, 6.577, 0.043], [3.943, 11.479, 1.595], [12.04, 4.656, 10.102], [7.825, 4.752, 2.458], [8.905, 10.447, 10.395], [10.216, 0.855, 0.383], [9.72, 0.177, 5.228]]}}, "structure_relaxed_by_dft": {"cubic_cell_side_angstrom": 12.509, "positions_angstrom": {"H": [[4.37, 6.934, 12.326], [5.596, 5.123, 12.063], [5.558, 6.222, 8.748], [7.174, 5.302, 10.439], [4.965, 3.94, 10.026], [3.096, 1.182, 9.388], [8.296, 2.602, 0.561], [12.501, 6.692, 0.022], [11.626, 5.083, 11.508], [7.327, 1.077, 4.733], [1.918, 0.946, 4.443], [1.51, 3.283, 7.347], [4.498, 1.755, 2.659], [10.082, 8.429, 2.891], [11.421, 4.223, 7.202], [2.979, 0.287, 6.547], [2.311, 8.068, 12.173], [0.015, 9.122, 0.062], [4.279, 6.725, 2.113], [2.673, 3.697, 5.219], [1.268, 3.497, 2.999], [4.041, 2.428, 7.075], [5.556, 3.965, 2.198], [2.352, 3.133, 10.149], [3.646, 3.707, 12.036], [3.158, 4.693, 1.843], [2.919, 4.862, 9.363]], "N": [[7.7, 10.385, 7.181], [10.232, 7.952, 12.465], [6.003, 2.505, 11.903], [6.493, 3.744, 1.878], [0.108, 3.132, 5.173], [12.381, 8.067, 10.285], [6.757, 0.916, 1.731], [7.785, 0.429, 8.122], [1.23, 5.629, 6.15]], "Si": [[1.269, 0.181, 3.334], [8.708, 3.382, 7.769], [1.598, 8.714, 6.044], [12.079, 12.165, 0.528], [0.209, 12.331, 7.924], [1.438, 1.03, 1.126], [4.038, 0.353, 10.198], [5.896, 4.717, 5.897], [0.957, 2.92, 10.596], [6.002, 0.532, 5.174], [0.81, 3.188, 0.42], [11.275, 3.068, 6.263], [12.36, 3.479, 3.482], [10.965, 0.942, 7.087], [7.638, 5.373, 7.229], [11.613, 11.83, 3.903], [0.98, 6.695, 2.862], [9.607, 9.55, 0.399], [5.331, 0.505, 2.705], [6.249, 9.69, 11.344], [4.518, 6.708, 5.848], [8.861, 7.789, 3.481], [2.844, 12.2, 12.179], [11.357, 10.484, 1.893], [7.944, 12.346, 1.001], [10.505, 7.175, 6.873], [10.229, 1.464, 10.558], [6.858, 2.424, 0.885], [5.452, 2.419, 6.59], [0.489, 6.688, 9.347], [12.356, 9.775, 4.905], [9.95, 4.831, 1.511], [7.729, 10.164, 1.816], [5.025, 3.879, 11.511], [0.033, 0.851, 10.037], [9.426, 0.208, 8.711], [11.393, 5.593, 3.266], [8.627, 5.65, 10.401], [1.427, 10.311, 7.8], [5.564, 9.625, 1.018], [8.025, 4.503, 4.748], [2.941, 6.72, 11.993], [9.921, 3.731, 9.735], [1.43, 3.912, 6.001], [4.485, 7.184, 8.312], [2.176, 6.659, 5.047], [0.122, 9.73, 9.729], [5.451, 9.176, 9.195], [7.525, 9.569, 4.114], [3.305, 11.373, 6.866], [9.175, 2.584, 5.5], [6.973, 1.976, 8.438], [9.759, 6.174, 4.894], [7.726, 9.286, 8.574], [7.514, 6.906, 1.785], [11.914, 7.922, 11.967], [8.755, 10.599, 5.779], [6.725, 11.836, 7.322], [6.096, 1.358, 10.582], [2.754, 6.305, 9.684], [5.364, 7.726, 2.305], [10.95, 10.815, 8.458], [5.364, 8.559, 4.525], [0.777, 11.448, 11.229], [8.698, 7.076, 8.422], [11.17, 2.833, 1.413], [3.465, 9.928, 5.036], [0.553, 9.065, 2.75], [7.15, 11.901, 11.331], [4.807, 11.31, 8.573], [2.384, 10.615, 3.058], [10.649, 9.474, 6.457], [0.327, 6.871, 7.037], [1.962, 5.26, 1.139], [9.164, 6.555, 0.053], [4.04, 11.296, 1.529], [12.019, 4.685, 10.109], [7.774, 4.754, 2.464], [8.538, 10.15, 10.747], [10.103, 0.915, 0.374], [9.798, 0.222, 5.214]]}}, "run_times": ["melt and quenches on learned NEPs in LAMMPS, and an anneal on PET-MAD-S 1.6, 6 runs (117 to 122 atoms): 4,908 to 8,279 s each on 4 vCPUs (AMD EPYC).", "r²SCAN+rVV10 relaxation in VASP, 6 runs (117 to 122 atoms): 880 to 2,607 s each on 16 vCPUs (AMD EPYC, Intel Xeon).", "r²SCAN response to a field in VASP, 4 runs (117 to 122 atoms): 1,360 to 2,689 s each on 16 vCPUs (AMD EPYC, Intel Xeon).", "r²SCAN+rVV10 force constants in VASP, 4 runs (117 to 122 atoms): 666 to 1,088 s each on 16 vCPUs (AMD EPYC, Intel Xeon).", "r²SCAN+rVV10 elastic constants in VASP, 6 runs (117 to 122 atoms): 1,036 to 2,330 s each on 16 vCPUs (AMD EPYC).", "HSE06 levels in VASP, 4 runs (117 to 122 atoms): 104 to 165 s each on 16 vCPUs (AMD EPYC).", "r²SCAN optical spectrum in VASP, 4 runs (117 to 122 atoms): 689 to 1,137 s each on 16 vCPUs (AMD EPYC)."]}